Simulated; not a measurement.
{"formula": "NaTl2CeBr6", "space_group": "P2_1/c", "property": "Bader charges", "method": {"name": "r²SCAN+U (U = 1 eV on Ce), with Bader's analysis of the density", "program": "our DFT code", "known_error": "In our tests on over 100 crystals, our DFT code's and VASP's mean charges of an element differed by 0.01 e in the median, and by about 0.3 e at most, in perchlorates, where our DFT code's match a calculation with all the electrons."}, "notes": ["A Bader charge is not an oxidation state: in a salt it's usually smaller, and in an alloy it also counts how the atoms share the space.", "Our own script averages the atoms' charges, and gives any maximum of the density on a bond between two like atoms of a non-metal or metalloid to those atoms.", "The values leave out spin–orbit coupling.", "The remaining notes are on the crystal's structure and ground state.", "In our tests on UO₂, CeO₂ and CeF₃, the gap in r²SCAN+U was about 1 to 3 eV too narrow (against the measured gaps in Chen and Kaltsoyannis, J. Phys. Chem. C 126, 11426, 2022; Lukens et al., Chemical Science, 2023; and Itoh et al., Journal of Luminescence, 2009).", "r²SCAN+U can choose the wrong magnetic order, or give one to a crystal that really has none."], "caution": "The crystal's structure or ground state is in some doubt; see the notes after the results.", "structure": {"cell": {"a": 7.61, "b": 8.217, "c": 13.306, "beta": 123.48}, "sites": [["Na", "2a", 0, 0, 0], ["Tl", "4e", 0.2135, 0.0855, 0.7452], ["Ce", "2d", 0.5, 0, 0.5], ["Br", "4e", 0.1328, 0.1878, 0.4475], ["Br", "4e", 0.2617, 0.6974, 0.4432], ["Br", "4e", 0.3663, 0.0304, 0.2491]], "relaxed_in": "r²SCAN+U (U = 1 eV on Ce)", "starting_structure": "a calculated one from the Alexandria database"}, "values": {"mean_charges_e": {"Na": 0.88, "Tl": 0.72, "Ce": 1.99, "Br": -0.72}, "mean_basin_volumes_Å3": {"Na": 9.8, "Tl": 33.2, "Ce": 20.9, "Br": 41.5}}, "ground_state": {"method": "r²SCAN+U", "program": "our DFT code", "energy_above_hull_meV_per_atom": 23, "magnetic_order": "ferromagnetic", "kind_of_order_is_decided_in_this_method": false}, "notes_on_the_results": {"notes": ["The remaining notes are on the crystal's structure and ground state.", "The magnetic order is undecided, since the lowest states are too close to rank with confidence. The spins lie 7.6 Å or more apart and hardly couple, so they would be paramagnetic at all but the lowest temperatures."]}, "run_times": {"this_property": ["Our DFT code, r²SCAN+U single point with Bader charges (20 atoms, 60 k-points, spin-polarised): 91 s on 16 vCPUs (Intel Xeon)."]}}